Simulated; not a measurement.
{"material": "monolayer MoTe₂ on Rh(110)", "family": "contacts to monolayer semiconductors", "design": {"channel": "MoTe2", "contact": "Rh", "face": "(110)"}, "system": "monolayer MoTe₂ on Rh(110)", "channel": "MoTe₂", "contact": "Rh", "contact_structure": "fcc", "contact_face": "(110)", "method": "One unstrained sheet on a slab of the contact, relaxed in r²SCAN+rVV10 by our DFT code, with 0.1 eV of Gaussian smearing, from a structure that the learned potential PET-MAD had chosen and relaxed. The Fermi level and the electrostatic potential are from r²SCAN+rVV10 single points in our DFT code. The work of separation is from r²SCAN+rVV10 single points on the whole and its two parts, in our DFT code. The free sheet's HSE06 band edges, from our DFT code, with corrections for spin–orbit coupling and the k-mesh from r²SCAN+rVV10 in VASP 6.6.1 (our patched build), are placed by the electrostatic potential at the sheet's innermost atoms. The values are the cells' weighted mean. The sheet can shift the work function even of this contact's underside, so that is taken from a single point on each bare slab, with the contact's atoms left in place, in r²SCAN+rVV10 in our DFT code. The change in the vacuum level is counted from that bare underside too, so it includes any change that the sheet makes by moving the contact's top atoms.", "check_against_measurements": {"summary": "Against published spectra of 18 monolayers on clean conductors (such as those of Bruix et al.), hole barriers were 0.20 eV off (root mean square, and 0.64 at worst), and the change from one channel to another 0.13 eV off, while three monolayer transistors' electron barriers (Xing et al. and Liu et al.) were 0.16 to 0.63 eV under the calculated ones. The change from one contact to another is much less sure: in those spectra it was 0.23 eV off, no better than predicting no change (0.20), and in devices, mostly of thicker flakes that were calculated as one sheet, it was 0.34 eV off against 0.42, a gain that rests on one laboratory's series, with only 5 of 14 large calculated changes measured at half their size or more. One more measured contact gave no result, as its relaxation didn't settle. A later comparison, with one spectrum each of MoSSe, WSSe, PtTe₂, phosphorene, arsenene and PbI₂ (such as that of Sakano et al.), was worse: their hole barriers were 0.38 eV off (0.73 for phosphorene), and a change of channel 0.41 eV, against 0.73 for predicting none. Beyond those, only the dichalcogenides of Mo and W, PtSe₂, InSe and GaSe were compared. The other properties, the metallic compounds and most of the other contacts weren't.", "properties": {"electron barrier": {"bar": "missed, with an error of 0.23 eV in a change of contact in spectra, against 0.20 for predicting no change, though it met the bar in devices and, over all the spectra, for a change of channel", "least_change_taken_as_resolved": "0.45 eV"}, "hole barrier": {"bar": "missed, with an error of 0.23 eV in a change of contact in spectra, against 0.20 for predicting no change, though it met the bar in devices and, over all the spectra, for a change of channel", "least_change_taken_as_resolved": "0.45 eV"}}, "failed": {"a barrier's change between two contacts, against spectra": "an error in a change of 0.23 eV, against a bar of 0.40 and 0.20 for predicting no change, though it beat that against devices"}}, "limits": "This is an ideal, clean and static contact to an undoped sheet, unlike a metal that is evaporated straight onto one. The free sheet's edges are moved rigidly, which leaves out the contact's screening of the gap and the mixing of their states. Barriers read from transistors can be far lower. Only pure Fe, Co and Ni have spin, and no charge density wave is looked for, though a contact's free top layer can relax into one. A thin slab's work function and the change in its vacuum level swing with its thickness, and the sheet can settle differently on each slab. Here the two slabs' changes are 0.17 eV apart (3.7% of the work function).", "caution": "Some of these results are doubtful; see the notes after them.", "definitions": "The electron barrier is the sheet's conduction edge less the Fermi level, and the hole barrier the Fermi level less its valence edge. The spacing is between the two facing planes of atoms. The work of separation parts the two without letting either relax.", "free_sheet": {"structure": "2H", "lattice_A": [3.539, 3.539], "ionisation_energy_eV": 5.079, "electron_affinity_eV": 3.703}, "values": {"electron_barrier_eV": 0.758, "hole_barrier_eV": 0.618, "work_function_of_slab_underside_eV": 4.636, "vacuum_level_change_on_adding_sheet_eV": -0.257, "rigid_work_of_separation_J_per_m2": 1.747, "spacing_between_outer_planes_A": 2.277}, "cells": [{"contact_thickness": "6 planes", "contact_strains": [0.0112, -0.0181], "area_A2": 140.99, "weight": 0.5, "values": {"electron_barrier_eV": 0.738, "hole_barrier_eV": 0.638, "work_function_of_slab_underside_eV": 4.538, "vacuum_level_change_on_adding_sheet_eV": -0.172, "rigid_work_of_separation_J_per_m2": 1.739, "spacing_between_outer_planes_A": 2.306}, "largest_force_eV_per_A": 0.03, "structure_from_learned_potential": {"cell_A": [[-1.769, 9.194, 0.0], [-14.155, -6.129, 0.0], [0.0, 0.0, 26.565]], "symbols": ["Mo", "Te", "Te", "Mo", "Te", "Te", "Mo", "Te", "Te", "Mo", "Te", "Te", "Mo", "Te", "Te", "Mo", "Te", "Te", "Mo", "Te", "Te", "Mo", "Te", "Te", "Mo", "Te", "Te", "Mo", "Te", "Te", "Mo", "Te", "Te", "Mo", "Te", "Te", "Mo", "Te", "Te", "Rh", "Rh", "Rh", "Rh", "Rh", "Rh", "Rh", "Rh", "Rh", "Rh", "Rh", "Rh", "Rh", "Rh", "Rh", "Rh", "Rh", "Rh", "Rh", "Rh", "Rh", "Rh", "Rh", "Rh", "Rh", "Rh", "Rh", "Rh", "Rh", "Rh", "Rh", "Rh", "Rh", "Rh", "Rh", "Rh", "Rh", "Rh", "Rh", "Rh", "Rh", "Rh", "Rh", "Rh", "Rh", "Rh", "Rh", "Rh", "Rh", "Rh", "Rh", "Rh", "Rh", "Rh", "Rh", "Rh", "Rh", "Rh", "Rh", "Rh", "Rh", "Rh", "Rh", "Rh", "Rh", "Rh", "Rh", "Rh", "Rh", "Rh", "Rh", "Rh", "Rh", "Rh", "Rh", "Rh", "Rh", "Rh", "Rh", "Rh", "Rh", "Rh", "Rh", "Rh"], "positions_A": [[-14.732, 4.342, 17.745], [-14.799, 6.411, 19.521], [-14.73, 6.41, 16.016], [-16.561, 7.45, 17.69], [-16.566, 9.45, 19.51], [-16.499, 9.499, 15.776], [-11.238, 4.36, 17.778], [-11.199, 6.407, 19.562], [-11.26, 6.389, 15.951], [-12.973, 7.437, 17.788], [-12.992, 9.499, 19.563], [-12.99, 9.487, 16.021], [-14.789, 10.496, 17.758], [-14.773, 12.52, 19.565], [-14.757, 12.541, 15.896], [-9.454, 7.411, 17.725], [-9.415, 9.476, 19.492], [-9.51, 9.447, 15.923], [-11.221, 10.529, 17.767], [-11.18, 12.579, 19.54], [-11.242, 12.568, 15.956], [-5.939, 7.469, 17.643], [-5.907, 9.477, 19.439], [-5.923, 9.494, 15.706], [-7.669, 10.467, 17.646], [-7.663, 12.524, 19.424], [-7.702, 12.502, 15.843], [-9.452, 13.603, 17.701], [-9.411, 15.63, 19.483], [-9.472, 15.631, 15.822], [-2.343, 7.385, 17.663], [-2.425, 9.449, 19.446], [-2.344, 9.466, 15.949], [-4.189, 10.514, 17.631], [-4.167, 12.52, 19.441], [-4.12, 12.554, 15.725], [-5.893, 13.517, 17.62], [-5.934, 15.575, 19.402], [-5.913, 15.584, 15.864], [-0.003, 0.007, 13.489], [-0.882, 4.619, 13.619], [-2.396, 1.106, 13.601], [-3.28, 5.697, 13.513], [-4.802, 2.181, 13.581], [-6.321, -1.334, 13.559], [-5.687, 6.784, 13.578], [-7.202, 3.286, 13.53], [-8.707, -0.213, 13.54], [-10.23, -3.716, 13.582], [-9.607, 4.343, 13.54], [-11.123, 0.853, 13.522], [-12.642, -2.634, 13.504], [-13.532, 1.97, 13.62], [-12.186, -4.921, 12.246], [-13.09, -0.328, 12.252], [-0.453, 2.305, 12.256], [-1.32, 6.902, 12.235], [-2.842, 3.399, 12.235], [-4.358, -0.105, 12.234], [-3.737, 7.992, 12.251], [-5.245, 4.48, 12.25], [-6.757, 0.974, 12.248], [-8.278, -2.531, 12.251], [-7.644, 5.584, 12.237], [-9.16, 2.08, 12.242], [-10.671, -1.422, 12.25], [-11.572, 3.167, 12.253], [-10.237, -3.721, 10.941], [-11.122, 0.876, 10.941], [-12.638, -2.627, 10.941], [-13.523, 1.97, 10.941], [-15.04, -1.532, 10.941], [-2.401, 1.094, 10.941], [-15.925, 3.065, 10.941], [-3.286, 5.692, 10.941], [-4.803, 2.189, 10.941], [-6.319, -1.313, 10.941], [-5.687, 6.786, 10.941], [-7.204, 3.284, 10.941], [-8.721, -0.219, 10.941], [-9.605, 4.378, 10.941], [-8.278, -2.517, 9.562], [-9.163, 2.08, 9.562], [-10.68, -1.423, 9.562], [-11.564, 3.174, 9.562], [-13.081, -0.328, 9.562], [-14.598, -3.831, 9.562], [-12.196, -4.925, 9.562], [-15.482, 0.766, 9.562], [-2.844, 3.393, 9.562], [-4.36, -0.11, 9.562], [-3.728, 7.99, 9.562], [-5.245, 4.488, 9.562], [-6.762, 0.985, 9.562], [-7.646, 5.582, 9.562], [-6.319, -1.313, 8.198], [-7.204, 3.284, 8.198], [-8.721, -0.219, 8.198], [-9.605, 4.378, 8.198], [-11.122, 0.876, 8.198], [-12.638, -2.627, 8.198], [-10.237, -3.721, 8.198], [-13.523, 1.97, 8.198], [-0.885, 4.597, 8.198], [-2.401, 1.094, 8.198], [0.0, 0.0, 8.198], [-3.286, 5.692, 8.198], [-4.803, 2.189, 8.198], [-5.687, 6.786, 8.198], [-4.36, -0.11, 7.0], [-5.245, 4.488, 7.0], [-6.762, 0.985, 7.0], [-7.646, 5.582, 7.0], [-9.163, 2.08, 7.0], [-10.68, -1.423, 7.0], [-8.278, -2.517, 7.0], [-11.564, 3.174, 7.0], [-13.081, -0.328, 7.0], [-14.598, -3.831, 7.0], [-12.196, -4.925, 7.0], [-15.482, 0.766, 7.0], [-2.844, 3.393, 7.0], [-3.728, 7.99, 7.0]]}, "structure_after_dft": {"cell_A": [[-1.769, 9.194, 0.0], [-14.155, -6.129, 0.0], [0.0, 0.0, 26.565]], "symbols": ["Mo", "Te", "Te", "Mo", "Te", "Te", "Mo", "Te", "Te", "Mo", "Te", "Te", "Mo", "Te", "Te", "Mo", "Te", "Te", "Mo", "Te", "Te", "Mo", "Te", "Te", "Mo", "Te", "Te", "Mo", "Te", "Te", "Mo", "Te", "Te", "Mo", "Te", "Te", "Mo", "Te", "Te", "Rh", "Rh", "Rh", "Rh", "Rh", "Rh", "Rh", "Rh", "Rh", "Rh", "Rh", "Rh", "Rh", "Rh", "Rh", "Rh", "Rh", "Rh", "Rh", "Rh", "Rh", "Rh", "Rh", "Rh", "Rh", "Rh", "Rh", "Rh", "Rh", "Rh", "Rh", "Rh", "Rh", "Rh", "Rh", "Rh", "Rh", "Rh", "Rh", "Rh", "Rh", "Rh", "Rh", "Rh", "Rh", "Rh", "Rh", "Rh", "Rh", "Rh", "Rh", "Rh", "Rh", "Rh", "Rh", "Rh", "Rh", "Rh", "Rh", "Rh", "Rh", "Rh", "Rh", "Rh", "Rh", "Rh", "Rh", "Rh", "Rh", "Rh", "Rh", "Rh", "Rh", "Rh", "Rh", "Rh", "Rh", "Rh", "Rh", "Rh", "Rh", "Rh", "Rh", "Rh"], "positions_A": [[-14.65, 4.361, 17.712], [-14.736, 6.443, 19.478], [-14.649, 6.439, 15.992], [-16.494, 7.496, 17.648], [-16.501, 9.478, 19.494], [-16.406, 9.532, 15.741], [-11.193, 4.376, 17.756], [-11.148, 6.436, 19.535], [-11.224, 6.392, 15.924], [-12.9, 7.474, 17.751], [-12.927, 9.539, 19.526], [-12.928, 9.541, 15.996], [-14.735, 10.526, 17.735], [-14.718, 12.545, 19.555], [-14.693, 12.556, 15.868], [-9.413, 7.426, 17.684], [-9.364, 9.505, 19.452], [-9.49, 9.463, 15.887], [-11.157, 10.581, 17.729], [-11.116, 12.627, 19.507], [-11.191, 12.633, 15.931], [-5.879, 7.53, 17.57], [-5.843, 9.53, 19.377], [-5.876, 9.568, 15.689], [-7.636, 10.5, 17.593], [-7.612, 12.559, 19.381], [-7.674, 12.545, 15.797], [-9.39, 13.666, 17.655], [-9.346, 15.689, 19.438], [-9.426, 15.693, 15.783], [-2.259, 7.398, 17.622], [-2.365, 9.476, 19.4], [-2.24, 9.481, 15.927], [-4.107, 10.566, 17.567], [-4.101, 12.558, 19.399], [-4.036, 12.604, 15.71], [-5.838, 13.537, 17.564], [-5.884, 15.607, 19.344], [-5.83, 15.615, 15.828], [-0.032, 0.026, 13.48], [-0.92, 4.641, 13.62], [-2.426, 1.099, 13.576], [-3.311, 5.713, 13.49], [-4.811, 2.164, 13.564], [-6.319, -1.353, 13.534], [-5.703, 6.767, 13.581], [-7.191, 3.282, 13.529], [-8.679, -0.186, 13.533], [-10.203, -3.672, 13.574], [-9.604, 4.31, 13.522], [-11.129, 0.821, 13.515], [-12.658, -2.641, 13.5], [-13.54, 2.008, 13.619], [-12.187, -4.918, 12.264], [-13.093, -0.336, 12.261], [-0.452, 2.305, 12.254], [-1.323, 6.91, 12.254], [-2.843, 3.405, 12.251], [-4.36, -0.106, 12.243], [-3.739, 7.984, 12.248], [-5.251, 4.469, 12.252], [-6.765, 0.97, 12.244], [-8.282, -2.532, 12.247], [-7.648, 5.584, 12.242], [-9.165, 2.083, 12.247], [-10.673, -1.42, 12.256], [-11.576, 3.157, 12.259], [-10.237, -3.721, 10.936], [-11.122, 0.876, 10.936], [-12.638, -2.627, 10.936], [-13.523, 1.97, 10.936], [-15.04, -1.532, 10.936], [-2.401, 1.094, 10.936], [-15.925, 3.065, 10.936], [-3.286, 5.692, 10.936], [-4.803, 2.189, 10.936], [-6.319, -1.313, 10.936], [-5.687, 6.786, 10.936], [-7.204, 3.284, 10.936], [-8.721, -0.219, 10.936], [-9.605, 4.378, 10.936], [-8.278, -2.517, 9.579], [-9.163, 2.08, 9.579], [-10.68, -1.423, 9.579], [-11.564, 3.174, 9.579], [-13.081, -0.328, 9.579], [-14.598, -3.831, 9.579], [-12.196, -4.925, 9.579], [-15.482, 0.766, 9.579], [-2.844, 3.393, 9.579], [-4.36, -0.11, 9.579], [-3.728, 7.99, 9.579], [-5.245, 4.488, 9.579], [-6.762, 0.985, 9.579], [-7.646, 5.582, 9.579], [-6.319, -1.313, 8.221], [-7.204, 3.284, 8.221], [-8.721, -0.219, 8.221], [-9.605, 4.378, 8.221], [-11.122, 0.876, 8.221], [-12.638, -2.627, 8.221], [-10.237, -3.721, 8.221], [-13.523, 1.97, 8.221], [-0.885, 4.597, 8.221], [-2.401, 1.094, 8.221], [0.0, 0.0, 8.221], [-3.286, 5.692, 8.221], [-4.803, 2.189, 8.221], [-5.687, 6.786, 8.221], [-4.36, -0.11, 7.025], [-5.245, 4.488, 7.025], [-6.762, 0.985, 7.025], [-7.646, 5.582, 7.025], [-9.163, 2.08, 7.025], [-10.68, -1.423, 7.025], [-8.278, -2.517, 7.025], [-11.564, 3.174, 7.025], [-13.081, -0.328, 7.025], [-14.598, -3.831, 7.025], [-12.196, -4.925, 7.025], [-15.482, 0.766, 7.025], [-2.844, 3.393, 7.025], [-3.728, 7.99, 7.025]]}}, {"contact_thickness": "7 planes", "contact_strains": [0.0112, -0.0181], "area_A2": 140.99, "weight": 0.5, "values": {"electron_barrier_eV": 0.778, "hole_barrier_eV": 0.598, "work_function_of_slab_underside_eV": 4.734, "vacuum_level_change_on_adding_sheet_eV": -0.342, "rigid_work_of_separation_J_per_m2": 1.755, "spacing_between_outer_planes_A": 2.247}, "largest_force_eV_per_A": 0.031, "structure_from_learned_potential": {"cell_A": [[-1.769, 9.194, 0.0], [-14.155, -6.129, 0.0], [0.0, 0.0, 27.909]], "symbols": ["Mo", "Te", "Te", "Mo", "Te", "Te", "Mo", "Te", "Te", "Mo", "Te", "Te", "Mo", "Te", "Te", "Mo", "Te", "Te", "Mo", "Te", "Te", "Mo", "Te", "Te", "Mo", "Te", "Te", "Mo", "Te", "Te", "Mo", "Te", "Te", "Mo", "Te", "Te", "Mo", "Te", "Te", "Rh", "Rh", "Rh", "Rh", "Rh", "Rh", "Rh", "Rh", "Rh", "Rh", "Rh", "Rh", "Rh", "Rh", "Rh", "Rh", "Rh", "Rh", "Rh", "Rh", "Rh", "Rh", "Rh", "Rh", "Rh", "Rh", "Rh", "Rh", "Rh", "Rh", "Rh", "Rh", "Rh", "Rh", "Rh", "Rh", "Rh", "Rh", "Rh", "Rh", "Rh", "Rh", "Rh", "Rh", "Rh", "Rh", "Rh", "Rh", "Rh", "Rh", "Rh", "Rh", "Rh", "Rh", "Rh", "Rh", "Rh", "Rh", "Rh", "Rh", "Rh", "Rh", "Rh", "Rh", "Rh", "Rh", "Rh", "Rh", "Rh", "Rh", "Rh", "Rh", "Rh", "Rh", "Rh", "Rh", "Rh", "Rh", "Rh", "Rh", "Rh", "Rh", "Rh", "Rh", "Rh", "Rh", "Rh", "Rh", "Rh", "Rh", "Rh", "Rh", "Rh", "Rh", "Rh", "Rh", "Rh", "Rh"], "positions_A": [[-15.652, 2.927, 19.04], [-15.65, 4.929, 20.854], [-15.59, 4.973, 17.112], [-17.355, 5.923, 19.008], [-17.432, 7.984, 20.794], [-17.369, 8.006, 17.297], [-12.062, 2.903, 19.133], [-12.086, 4.969, 20.904], [-12.078, 4.956, 17.375], [-13.88, 5.974, 19.098], [-13.86, 7.993, 20.906], [-13.846, 8.026, 17.218], [-15.588, 9.005, 19.085], [-15.658, 11.072, 20.865], [-15.594, 11.076, 17.366], [-10.307, 5.996, 19.116], [-10.273, 8.05, 20.887], [-10.324, 8.037, 17.312], [-12.097, 9.028, 19.122], [-12.059, 11.072, 20.909], [-12.113, 11.061, 17.292], [-6.758, 5.945, 19.007], [-6.75, 8.004, 20.782], [-6.79, 7.973, 17.194], [-8.538, 9.076, 19.055], [-8.501, 11.104, 20.839], [-8.548, 11.107, 17.189], [-10.311, 12.082, 19.081], [-10.276, 14.144, 20.849], [-10.363, 14.113, 17.271], [-3.278, 5.995, 18.995], [-3.254, 8.004, 20.8], [-3.212, 8.028, 17.088], [-4.982, 8.995, 18.974], [-5.017, 11.054, 20.757], [-5.008, 11.058, 17.213], [-6.793, 12.144, 19.006], [-6.765, 14.152, 20.805], [-6.774, 14.17, 17.081], [0.009, 0.029, 14.993], [-0.882, 4.604, 14.845], [-2.392, 1.097, 14.876], [-3.276, 5.702, 14.967], [-4.802, 2.185, 14.948], [-6.322, -1.31, 14.897], [-5.685, 6.777, 14.955], [-7.207, 3.268, 14.919], [-8.722, -0.242, 14.894], [-10.236, -3.736, 14.874], [-9.597, 4.378, 14.91], [-11.124, 0.864, 14.963], [-12.649, -2.636, 15.002], [-13.522, 1.967, 14.857], [-12.206, -4.924, 13.616], [-13.068, -0.324, 13.609], [-0.435, 2.306, 13.599], [-1.339, 6.903, 13.621], [-2.854, 3.394, 13.617], [-4.36, -0.118, 13.617], [-3.726, 7.996, 13.602], [-5.242, 4.493, 13.602], [-6.757, 0.988, 13.604], [-8.272, -2.516, 13.609], [-7.641, 5.571, 13.616], [-9.164, 2.065, 13.618], [-10.689, -1.431, 13.617], [-11.552, 3.176, 13.616], [-10.237, -3.721, 12.262], [-11.122, 0.876, 12.262], [-12.638, -2.627, 12.262], [-13.523, 1.97, 12.262], [-15.04, -1.532, 12.262], [-2.401, 1.094, 12.262], [-15.925, 3.065, 12.262], [-3.286, 5.692, 12.262], [-4.803, 2.189, 12.262], [-6.319, -1.313, 12.262], [-5.687, 6.786, 12.262], [-7.204, 3.284, 12.262], [-8.721, -0.219, 12.262], [-9.605, 4.378, 12.262], [-8.278, -2.517, 10.936], [-9.163, 2.08, 10.936], [-10.68, -1.423, 10.936], [-11.564, 3.174, 10.936], [-13.081, -0.328, 10.936], [-14.598, -3.831, 10.936], [-12.196, -4.925, 10.936], [-15.482, 0.766, 10.936], [-2.844, 3.393, 10.936], [-4.36, -0.11, 10.936], [-3.728, 7.99, 10.936], [-5.245, 4.488, 10.936], [-6.762, 0.985, 10.936], [-7.646, 5.582, 10.936], [-6.319, -1.313, 9.578], [-7.204, 3.284, 9.578], [-8.721, -0.219, 9.578], [-9.605, 4.378, 9.578], [-11.122, 0.876, 9.578], [-12.638, -2.627, 9.578], [-10.237, -3.721, 9.578], [-13.523, 1.97, 9.578], [-0.885, 4.597, 9.578], [-2.401, 1.094, 9.578], [0.0, 0.0, 9.578], [-3.286, 5.692, 9.578], [-4.803, 2.189, 9.578], [-5.687, 6.786, 9.578], [-4.36, -0.11, 8.222], [-5.245, 4.488, 8.222], [-6.762, 0.985, 8.222], [-7.646, 5.582, 8.222], [-9.163, 2.08, 8.222], [-10.68, -1.423, 8.222], [-8.278, -2.517, 8.222], [-11.564, 3.174, 8.222], [-13.081, -0.328, 8.222], [-14.598, -3.831, 8.222], [-12.196, -4.925, 8.222], [-15.482, 0.766, 8.222], [-2.844, 3.393, 8.222], [-3.728, 7.99, 8.222], [-2.401, 1.094, 7.0], [-3.286, 5.692, 7.0], [-4.803, 2.189, 7.0], [-5.687, 6.786, 7.0], [-7.204, 3.284, 7.0], [-8.721, -0.219, 7.0], [-6.319, -1.313, 7.0], [-9.605, 4.378, 7.0], [-11.122, 0.876, 7.0], [-12.638, -2.627, 7.0], [-10.237, -3.721, 7.0], [-13.523, 1.97, 7.0], [-15.04, -1.532, 7.0], [-14.155, -6.129, 7.0]]}, "structure_after_dft": {"cell_A": [[-1.769, 9.194, 0.0], [-14.155, -6.129, 0.0], [0.0, 0.0, 27.909]], "symbols": ["Mo", "Te", "Te", "Mo", "Te", "Te", "Mo", "Te", "Te", "Mo", "Te", "Te", "Mo", "Te", "Te", "Mo", "Te", "Te", "Mo", "Te", "Te", "Mo", "Te", "Te", "Mo", "Te", "Te", "Mo", "Te", "Te", "Mo", "Te", "Te", "Mo", "Te", "Te", "Mo", "Te", "Te", "Rh", "Rh", "Rh", "Rh", "Rh", "Rh", "Rh", "Rh", "Rh", "Rh", "Rh", "Rh", "Rh", "Rh", "Rh", "Rh", "Rh", "Rh", "Rh", "Rh", "Rh", "Rh", "Rh", "Rh", "Rh", "Rh", "Rh", "Rh", "Rh", "Rh", "Rh", "Rh", "Rh", "Rh", "Rh", "Rh", "Rh", "Rh", "Rh", "Rh", "Rh", "Rh", "Rh", "Rh", "Rh", "Rh", "Rh", "Rh", "Rh", "Rh", "Rh", "Rh", "Rh", "Rh", "Rh", "Rh", "Rh", "Rh", "Rh", "Rh", "Rh", "Rh", "Rh", "Rh", "Rh", "Rh", "Rh", "Rh", "Rh", "Rh", "Rh", "Rh", "Rh", "Rh", "Rh", "Rh", "Rh", "Rh", "Rh", "Rh", "Rh", "Rh", "Rh", "Rh", "Rh", "Rh", "Rh", "Rh", "Rh", "Rh", "Rh", "Rh", "Rh", "Rh", "Rh", "Rh", "Rh", "Rh"], "positions_A": [[-15.386, 3.095, 19.01], [-15.388, 5.1, 20.822], [-15.362, 5.099, 17.079], [-17.11, 6.05, 18.967], [-17.172, 8.134, 20.749], [-17.102, 8.139, 17.28], [-11.806, 3.034, 19.057], [-11.843, 5.126, 20.802], [-11.849, 5.111, 17.329], [-13.664, 6.155, 19.026], [-13.596, 8.153, 20.85], [-13.615, 8.202, 17.095], [-15.317, 9.146, 19.027], [-15.392, 11.219, 20.815], [-15.353, 11.221, 17.328], [-10.035, 6.129, 19.024], [-10.038, 8.192, 20.782], [-10.071, 8.179, 17.24], [-11.874, 9.177, 19.031], [-11.812, 11.211, 20.831], [-11.893, 11.216, 17.172], [-6.554, 6.09, 18.933], [-6.532, 8.139, 20.729], [-6.555, 8.116, 17.106], [-8.276, 9.221, 18.966], [-8.271, 11.251, 20.75], [-8.291, 11.25, 17.122], [-10.087, 12.215, 18.988], [-10.046, 14.268, 20.778], [-10.127, 14.229, 17.15], [-3.007, 6.155, 18.949], [-3.01, 8.171, 20.759], [-2.955, 8.194, 17.13], [-4.77, 9.147, 18.926], [-4.794, 11.206, 20.713], [-4.762, 11.208, 17.166], [-6.544, 12.303, 18.926], [-6.535, 14.313, 20.733], [-6.524, 14.347, 17.082], [-0.006, 0.056, 15.016], [-0.894, 4.629, 14.843], [-2.405, 1.103, 14.861], [-3.281, 5.683, 14.934], [-4.801, 2.167, 14.976], [-6.324, -1.327, 14.94], [-5.681, 6.771, 14.958], [-7.201, 3.296, 14.922], [-8.707, -0.237, 14.867], [-10.228, -3.739, 14.86], [-9.603, 4.359, 14.931], [-11.123, 0.841, 15.012], [-12.645, -2.607, 15.028], [-13.526, 1.982, 14.845], [-12.212, -4.924, 13.621], [-13.062, -0.322, 13.629], [-0.429, 2.317, 13.62], [-1.34, 6.909, 13.62], [-2.856, 3.383, 13.614], [-4.371, -0.136, 13.625], [-3.718, 8.007, 13.626], [-5.238, 4.503, 13.618], [-6.751, 1.005, 13.619], [-8.268, -2.512, 13.619], [-7.653, 5.562, 13.619], [-9.174, 2.056, 13.623], [-10.691, -1.438, 13.618], [-11.548, 3.172, 13.633], [-10.237, -3.721, 12.262], [-11.122, 0.876, 12.262], [-12.638, -2.627, 12.262], [-13.523, 1.97, 12.262], [-15.04, -1.532, 12.262], [-2.401, 1.094, 12.262], [-15.925, 3.065, 12.262], [-3.286, 5.692, 12.262], [-4.803, 2.189, 12.262], [-6.319, -1.313, 12.262], [-5.687, 6.786, 12.262], [-7.204, 3.284, 12.262], [-8.721, -0.219, 12.262], [-9.605, 4.378, 12.262], [-8.278, -2.517, 10.954], [-9.163, 2.08, 10.954], [-10.68, -1.423, 10.954], [-11.564, 3.174, 10.954], [-13.081, -0.328, 10.954], [-14.598, -3.831, 10.954], [-12.196, -4.925, 10.954], [-15.482, 0.766, 10.954], [-2.844, 3.393, 10.954], [-4.36, -0.11, 10.954], [-3.728, 7.99, 10.954], [-5.245, 4.488, 10.954], [-6.762, 0.985, 10.954], [-7.646, 5.582, 10.954], [-6.319, -1.313, 9.6], [-7.204, 3.284, 9.6], [-8.721, -0.219, 9.6], [-9.605, 4.378, 9.6], [-11.122, 0.876, 9.6], [-12.638, -2.627, 9.6], [-10.237, -3.721, 9.6], [-13.523, 1.97, 9.6], [-0.885, 4.597, 9.6], [-2.401, 1.094, 9.6], [0.0, 0.0, 9.6], [-3.286, 5.692, 9.6], [-4.803, 2.189, 9.6], [-5.687, 6.786, 9.6], [-4.36, -0.11, 8.248], [-5.245, 4.488, 8.248], [-6.762, 0.985, 8.248], [-7.646, 5.582, 8.248], [-9.163, 2.08, 8.248], [-10.68, -1.423, 8.248], [-8.278, -2.517, 8.248], [-11.564, 3.174, 8.248], [-13.081, -0.328, 8.248], [-14.598, -3.831, 8.248], [-12.196, -4.925, 8.248], [-15.482, 0.766, 8.248], [-2.844, 3.393, 8.248], [-3.728, 7.99, 8.248], [-2.401, 1.094, 7.036], [-3.286, 5.692, 7.036], [-4.803, 2.189, 7.036], [-5.687, 6.786, 7.036], [-7.204, 3.284, 7.036], [-8.721, -0.219, 7.036], [-6.319, -1.313, 7.036], [-9.605, 4.378, 7.036], [-11.122, 0.876, 7.036], [-12.638, -2.627, 7.036], [-10.237, -3.721, 7.036], [-13.523, 1.97, 7.036], [-15.04, -1.532, 7.036], [-14.155, -6.129, 7.036]]}}], "notes_on_the_results": {"notes": ["the sheet is chemically bound, by over 1 J/m², so mixed states may lie in its gap, and the barriers only say where the free sheet's edges would lie"]}, "run_times": ["starting structure from the learned potential PET-MAD, 2 runs (123 to 137 atoms): 68 to 69 s each on 16 vCPUs (AMD EPYC, Intel Xeon).", "r²SCAN+rVV10 relaxation in our DFT code, 2 runs (123 to 137 atoms): 448 to 1,034 s each on 60 vCPUs (AMD EPYC).", "r²SCAN+rVV10 single point in our DFT code, 2 runs (123 to 137 atoms): 221 to 287 s each on 60 vCPUs (AMD EPYC).", "r²SCAN+rVV10 single points on the whole and its two parts in our DFT code, 2 runs (123 to 137 atoms): 212 to 417 s each on 60 vCPUs (AMD EPYC).", "single point in r²SCAN+rVV10, in our DFT code, 2 runs (84 to 98 atoms): 243 to 422 s each on 16 vCPUs (Intel Xeon)."]}